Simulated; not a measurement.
{"formula": "NaTl2IrF6", "space_group": "Fm-3m", "property": "orbital make-up of the electronic states", "method": {"name": "r²SCAN, with Löwdin's projections of the states", "program": "our DFT code", "known_error": "In our tests on 61 crystals, our DFT code and VASP agreed within 0.05 eV on a centre and 1 point on a share nine times in ten, but another choice of orbitals often changes a share by 10 to 60% of itself, and typically moves a centre by 0.1 eV, or by 0.3 for an early metal's d and 0.7 for a metal's p."}, "notes": ["Our DFT code projects the states on free atoms' orbitals, made orthogonal by Löwdin's method, and our own script averages over energy, so counts and shares are approximate.", "A shell's centre is the mean energy of the middle 80% of its filled states, over all its element's atoms, and its marks are the means around their 10% and 90% points. Its count includes its share of the bonds, so a formally empty shell has one too.", "What a shell has below the lowest energy that is counted, as in the 2s bands of N, O and F, is left out, so its count can be short.", "Energies are from the valence-band top, and states are counted down to −12 eV, or −17 for Tl 6s. A shell may have gaps between its marks, so its centre is a mean and needn't be a level. Weight in a distant band can pull a mark far out, and the centre too.", "The shares of the highest filled and the lowest empty state are means over any states that are degenerate with them. Those within 0.3 eV can differ, since a flatter band nearby can outweigh that state.", "The rest of the states lies in shells that aren't named, such as most elements' outer s, or in no orbital, as between the atoms. Most metals' empty p shells aren't projected on, so their neighbours' counts and shares take in part of that weight.", "These states are calculated without spin–orbit coupling, which would split Ir 5d and Tl 6p.", "The remaining notes are on the crystal's structure and ground state.", "In our tests on compounds of Rh, Ir, Pd, Pt or Au with oxygen or a halogen, the gap in r²SCAN was typically 30 to 50% narrower than HSE06's, which may itself be too wide.", "With spin–orbit coupling a gap in r²SCAN is usually too narrow, so it needn't be nearer the real one than the gap without."], "values": {"filled_shells": {"Tl 6s": {"electrons_per_atom": 1.9, "centre_eV": -3.75, "lower_mark_eV": -6.5, "upper_mark_eV": -2.4}, "Tl 6p": {"electrons_per_atom": 0.4, "centre_eV": -5.1, "lower_mark_eV": -6.4, "upper_mark_eV": -2.5}, "Ir 5d": {"electrons_per_atom": 7.0, "centre_eV": -1.81, "lower_mark_eV": -6.6, "upper_mark_eV": 0.0}, "F 2p": {"electrons_per_atom": 5.6, "centre_eV": -4.94, "lower_mark_eV": -6.6, "upper_mark_eV": -3.2}}, "shares_within_0.3_eV_of_the_valence_band_top_percent": {"Ir 5d": 76, "F 2p": 22, "Tl 6p": 1}, "shares_within_0.3_eV_of_the_conduction_band_bottom_percent": {"Tl 6p": 43, "Ir 5d": 34, "F 2p": 7, "the rest": 15}, "shares_of_the_highest_filled_state_percent": {"Ir 5d": 75, "F 2p": 24}, "shares_of_the_lowest_empty_state_percent": {"Tl 6p": 49, "Ir 5d": 29, "F 2p": 4, "the rest": 17}}, "structure": {"cell": {"a": 8.518}, "sites": [["Na", "4a", 0, 0, 0], ["Tl", "8c", 0.25, 0.25, 0.25], ["Ir", "4b", 0.5, 0.5, 0.5], ["F", "24e", 0.2632, 0, 0]], "relaxed_in": "r²SCAN", "starting_structure": "a calculated one from the Alexandria database"}, "ground_state": {"method": "r²SCAN", "program": "our DFT code", "energy_above_hull_meV_per_atom": 0, "magnetic_order": "none"}, "run_times": {"this_property": ["Our DFT code, r²SCAN single point with density of states (10 atoms, 5×5×5 k-mesh, 11×11×11 k-mesh for the density of states): 5 s on 16 vCPUs (AMD EPYC)."]}}